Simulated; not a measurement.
{"material": "amorphous ZrO₂ on monolayer WS₂", "family": "amorphous insulators on monolayer channels", "design": {"channel": "WS2", "host": "Zr", "guest": null, "share": 0.2, "nitrogen": 0}, "what": "one periodic stack of amorphous ZrO₂ and monolayer WS₂, with two interfaces", "formula": "W12Zr37H8O78S24", "method": "A stack is periodic, with one perfect trigonal prismatic sheet of 12 formula units between the two faces of a film of the insulator. The film was melted and quenched alone by the learned potential PET-MAD, with every mass set to 25 u, and four hydrogens on each face, which extra anions balance (two H₂O in an oxide). Restraints kept it within 21 Å, the anions apart, and each hydrogen on an anion near its face. That potential, with D3's dispersion, laid the sheet on the film and set the stack's height. Then r²SCAN+rVV10 relaxed its atoms for up to about eight steps at Γ, and r²SCAN at one other k-point lined up the sheet and the film's middle by the potentials at their atoms. The insulator's edges are medians over 6 cells of the glass alone, which PET-MAD quenched and r²SCAN relaxed. They are from PBE0 with 1/ε∞ of exact exchange, in one snapshot of PET-MAD's zero-point and 300 K vibrations. The sheet is cut from the 2H crystal, as r²SCAN+rVV10 relaxes that. Its edges are the free sheet's in HSE06, each moved as spin–orbit coupling moves r²SCAN's. The code is our DFT code, but for the crystal, the spin–orbit shifts and the glass's ε∞, which are VASP's.", "check_against_measurements": {"summary": "This method failed its check, against 20 barriers for holes by photoemission on MoS₂ and WS₂ of one or more layers. A change of insulator was 1.31 eV off (root mean square), where 0.5 was allowed and predicting no change gives 1.28. The values were 1.0 eV off, and the worst, one each of TiO₂ and ZnO, 2.5 eV. Three changes of channel on silica were 0.95 eV off, against 0.57. Six conduction edges by internal photoemission were from 0.4 eV too low to 1.4 eV too high. These figures are from before hydrogen was tethered to the anions in the melt. The channel's gap, which the barrier for electrons subtracts, is unchecked, as are the density, the permittivity and the bonds.", "properties": {}}, "caveats": ["The barriers rest on the dipoles of the film's faces, which the potential and the assumed amount of hydrogen set, and the standard errors leave that out. The potential feels no long-range field, and nothing keeps a film unpolarised. So a stack's barriers are for the film's middle, between faces whose own can differ by 2 eV. An insulator that is grown on a sheet may meet it quite differently, and its screening of the sheet's gap isn't included.", "A stack has a gap if r²SCAN gives it over 0.3 eV at its one k-point. The others are averaged in, and the mean is unsound if they are the majority.", "By our own rule, a cell is partly crystallised if its cations' strongest Bragg peak is over half a perfect crystal's. Glassy ones have 0.15 to 0.4 of it, and some lie between.", "The hybrid's gaps of these glasses can miss those of real films by about 2 eV either way. Silica's is 9.9 eV against a measured 8.9 (Afanas'ev and Stesmans, 2000).", "The quick quench leaves defects in some films, such as molecules of water, or silicon with under four anions."], "against_photoemission": "In this design's mean, the barrier for holes is 0.22 eV below one group's measured value.", "this_stack": {"electron_barrier_ev": 1.172, "hole_barrier_ev": 2.186, "r2scan_gap_at_one_k_point_ev": 2.487}, "mean_of_all_stacks": {"electron_barrier_ev": 1.363, "hole_barrier_ev": 1.994, "percent_with_a_gap": 100.0}, "partly_crystallised": false, "strongest_bragg_peak_of_the_cations": 0.368, "closest_pair_across_without_hydrogen": {"atoms": "S–O", "angstrom": 3.02}, "hydrogens_on_no_anion": 0, "oxygens_with_two_or_more_hydrogens": 0, "quench_ps": 14.4, "structure_from_learned_potential": {"lattice_angstrom": [[10.97, 0.0, 0.0], [-5.485, 9.5, 0.0], [0.0, 0.0, 24.452]], "sites_fractional": [["W", 0.1771, 0.6825, 0.0605], ["S", 0.8441, 0.3502, 0.9964], ["S", 0.844, 0.3502, 0.1246], ["W", 0.3446, 0.0174, 0.0608], ["S", 0.0104, 0.6831, 0.9971], ["S", 0.0106, 0.6835, 0.1245], ["W", 0.1779, 0.1843, 0.0609], ["S", 0.8453, 0.8509, 0.9967], ["S", 0.8438, 0.8502, 0.1243], ["W", 0.3432, 0.516, 0.0598], ["S", 0.0115, 0.1834, 0.9968], ["S", 0.0107, 0.1838, 0.1245], ["W", 0.5106, 0.8511, 0.0595], ["S", 0.1768, 0.5164, 0.9962], ["S", 0.178, 0.5166, 0.1243], ["W", 0.511, 0.3505, 0.0604], ["S", 0.1785, 0.0181, 0.9979], ["S", 0.1776, 0.0172, 0.1247], ["W", 0.6784, 0.6836, 0.0599], ["S", 0.3437, 0.3494, 0.9962], ["S", 0.3445, 0.3517, 0.1244], ["W", 0.8439, 0.017, 0.0605], ["S", 0.5104, 0.6833, 0.9959], ["S", 0.5111, 0.6844, 0.1223], ["W", 0.6777, 0.1839, 0.0605], ["S", 0.3425, 0.8505, 0.9963], ["S", 0.3446, 0.8499, 0.124], ["W", 0.8435, 0.5161, 0.0606], ["S", 0.5106, 0.1832, 0.9966], ["S", 0.511, 0.1841, 0.1245], ["W", 0.0107, 0.8502, 0.0608], ["S", 0.6778, 0.5166, 0.9962], ["S", 0.6772, 0.5175, 0.1241], ["W", 0.0105, 0.3501, 0.0605], ["S", 0.6779, 0.0176, 0.9964], ["S", 0.6762, 0.0162, 0.1241], ["Zr", 0.9973, 0.3982, 0.6847], ["Zr", 0.3137, 0.5872, 0.5369], ["O", 0.1964, 0.3283, 0.2819], ["O", 0.5434, 0.4872, 0.4559], ["O", 0.2173, 0.708, 0.5627], ["O", 0.6643, 0.8254, 0.4374], ["O", 0.424, 0.4691, 0.5532], ["O", 0.7037, 0.0325, 0.7965], ["O", 0.4789, 0.4605, 0.3384], ["Zr", 0.235, 0.3196, 0.7531], ["O", 0.2938, 0.2065, 0.4216], ["O", 0.7495, 0.5608, 0.7236], ["O", 0.1685, 0.4608, 0.7364], ["Zr", 0.3225, 0.303, 0.4961], ["O", 0.7674, 0.8002, 0.5404], ["Zr", 0.1399, 0.0342, 0.3802], ["O", 0.7682, 0.8122, 0.3469], ["O", 0.6461, 0.3011, 0.7998], ["O", 0.3682, 0.6136, 0.625], ["O", 0.8244, 0.3304, 0.5017], ["Zr", 0.4218, 0.1367, 0.5933], ["O", 0.7434, 0.0894, 0.4533], ["Zr", 0.7616, 0.316, 0.344], ["O", 0.8214, 0.6957, 0.4568], ["O", 0.2597, 0.9718, 0.5519], ["O", 0.6455, 0.7898, 0.6962], ["O", 0.986, 0.5396, 0.7349], ["O", 0.5132, 0.7031, 0.52], ["O", 0.1424, 0.9414, 0.776], ["O", 0.0083, 0.088, 0.3432], ["Zr", 0.2993, 0.0044, 0.7181], ["O", 0.8438, 0.8211, 0.7625], ["O", 0.591, 0.5056, 0.8293], ["O", 0.5589, 0.7361, 0.8103], ["Zr", 0.8287, 0.9999, 0.7408], ["O", 0.6346, 0.6009, 0.62], ["O", 0.4792, 0.9647, 0.4924], ["O", 0.3505, 0.0995, 0.8635], ["O", 0.2994, 0.0962, 0.3302], ["O", 0.5333, 0.3288, 0.6407], ["O", 0.0148, 0.7435, 0.5405], ["O", 0.8003, 0.1511, 0.3435], ["O", 0.2783, 0.4506, 0.4674], ["O", 0.1088, 0.2005, 0.5255], ["O", 0.6024, 0.2877, 0.3008], ["Zr", 0.7527, 0.1201, 0.6208], ["Zr", 0.4687, 0.8097, 0.6607], ["O", 0.8963, 0.2252, 0.7337], ["O", 0.1595, 0.4967, 0.848], ["Zr", 0.2436, 0.8276, 0.4939], ["O", 0.971, 0.2671, 0.6169], ["O", 0.7546, 0.5045, 0.5565], ["O", 0.9568, 0.0148, 0.4449], ["O", 0.0475, 0.1152, 0.7637], ["Zr", 0.9307, 0.6514, 0.3985], ["Zr", 0.6179, 0.1856, 0.4848], ["O", 0.3659, 0.753, 0.738], ["Zr", 0.3489, 0.5201, 0.3038], ["O", 0.0045, 0.9456, 0.5834], ["Zr", 0.7503, 0.489, 0.6445], ["Zr", 0.9561, 0.5295, 0.539], ["Zr", 0.09, 0.1533, 0.6092], ["O", 0.6192, 0.1548, 0.575], ["O", 0.3012, 0.2349, 0.5834], ["O", 0.9078, 0.7358, 0.6506], ["O", 0.3128, 0.8058, 0.8412], ["Zr", 0.6375, 0.9091, 0.5081], ["O", 0.0523, 0.6285, 0.4603], ["Zr", 0.9455, 0.2245, 0.493], ["O", 0.4742, 0.0386, 0.7606], ["O", 0.3919, 0.9545, 0.6462], ["Zr", 0.1396, 0.5093, 0.4283], ["Zr", 0.4931, 0.8708, 0.7998], ["Zr", 0.962, 0.7214, 0.7429], ["O", 0.8907, 0.0188, 0.6596], ["Zr", 0.1909, 0.9025, 0.8513], ["Zr", 0.6305, 0.6389, 0.3909], ["O", 0.9577, 0.5205, 0.6219], ["O", 0.4448, 0.4875, 0.7203], ["O", 0.1842, 0.5015, 0.3485], ["O", 0.3132, 0.3463, 0.8261], ["O", 0.6047, 0.2445, 0.4065], ["O", 0.2115, 0.043, 0.6511], ["O", 0.4636, 0.6746, 0.3659], ["O", 0.1442, 0.7953, 0.6955], ["Zr", 0.4624, 0.2722, 0.3567], ["Zr", 0.7836, 0.8185, 0.6249], ["O", 0.6528, 0.0232, 0.6918], ["Zr", 0.624, 0.6378, 0.7581], ["O", 0.0816, 0.4421, 0.5178], ["O", 0.8245, 0.0674, 0.5481], ["O", 0.0134, 0.8199, 0.344], ["Zr", 0.4151, 0.4311, 0.6373], ["Zr", 0.1201, 0.839, 0.6143], ["O", 0.7425, 0.5356, 0.3669], ["O", 0.6195, 0.8942, 0.5999], ["Zr", 0.0333, 0.2854, 0.328], ["O", 0.0341, 0.8717, 0.8988], ["O", 0.2098, 0.3039, 0.6658], ["Zr", 0.1688, 0.6147, 0.7875], ["O", 0.3515, 0.2068, 0.746], ["O", 0.3997, 0.6389, 0.2404], ["O", 0.9194, 0.3525, 0.2777], ["O", 0.0466, 0.6979, 0.8149], ["O", 0.023, 0.2906, 0.4161], ["Zr", 0.4544, 0.2729, 0.8188], ["O", 0.3052, 0.6946, 0.4616], ["O", 0.9439, 0.4759, 0.3789], ["Zr", 0.807, 0.9884, 0.3866], ["Zr", 0.6911, 0.1928, 0.7497], ["O", 0.4722, 0.2313, 0.5137], ["Zr", 0.6338, 0.5872, 0.525], ["Zr", 0.9629, 0.8812, 0.501], ["O", 0.761, 0.3055, 0.6734], ["O", 0.125, 0.8956, 0.4451], ["H", 0.4428, 0.6783, 0.2058], ["H", 0.9726, 0.4427, 0.2602], ["H", 0.4352, 0.715, 0.395], ["H", 0.9286, 0.8174, 0.3285], ["H", 0.0795, 0.0474, 0.7729], ["H", 0.9469, 0.784, 0.9004], ["H", 0.5407, 0.5373, 0.8523], ["H", 0.2068, 0.4433, 0.8542]]}, "structure_after_r2scan": {"lattice_angstrom": [[10.97, 0.0, 0.0], [-5.485, 9.5, 0.0], [0.0, 0.0, 24.452]], "sites_fractional": [["W", 0.1972, 0.7096, 0.0585], ["S", 0.8638, 0.3768, 0.9941], ["S", 0.8638, 0.3765, 0.1226], ["W", 0.3638, 0.0437, 0.0585], ["S", 0.0308, 0.7098, 0.9946], ["S", 0.0305, 0.7097, 0.1227], ["W", 0.1971, 0.2101, 0.0586], ["S", 0.8635, 0.8768, 0.9948], ["S", 0.8637, 0.8769, 0.1228], ["W", 0.3632, 0.543, 0.0582], ["S", 0.0306, 0.2099, 0.9942], ["S", 0.0303, 0.2101, 0.1227], ["W", 0.5305, 0.8774, 0.0579], ["S", 0.197, 0.5432, 0.994], ["S", 0.1967, 0.5428, 0.1226], ["W", 0.5303, 0.3767, 0.0584], ["S", 0.1972, 0.0435, 0.9947], ["S", 0.1973, 0.0436, 0.1229], ["W", 0.6974, 0.71, 0.0584], ["S", 0.3635, 0.3764, 0.9941], ["S", 0.3638, 0.377, 0.1227], ["W", 0.8636, 0.0435, 0.0585], ["S", 0.5305, 0.7098, 0.994], ["S", 0.5308, 0.7109, 0.1216], ["W", 0.697, 0.2102, 0.0583], ["S", 0.3629, 0.877, 0.9939], ["S", 0.3641, 0.8766, 0.1224], ["W", 0.8637, 0.543, 0.0584], ["S", 0.5302, 0.2102, 0.9941], ["S", 0.5306, 0.2103, 0.1227], ["W", 0.0306, 0.8769, 0.0586], ["S", 0.6973, 0.5434, 0.9941], ["S", 0.697, 0.5432, 0.1226], ["W", 0.0305, 0.3767, 0.0583], ["S", 0.6974, 0.044, 0.9939], ["S", 0.6966, 0.0433, 0.1224], ["Zr", 0.9927, 0.391, 0.6848], ["Zr", 0.3087, 0.578, 0.5374], ["O", 0.1918, 0.3193, 0.2839], ["O", 0.5386, 0.4804, 0.4563], ["O", 0.2147, 0.7016, 0.5633], ["O", 0.6577, 0.8166, 0.438], ["O", 0.4194, 0.4601, 0.5535], ["O", 0.6988, 0.0266, 0.7973], ["O", 0.4741, 0.4524, 0.3391], ["Zr", 0.2294, 0.3128, 0.7541], ["O", 0.286, 0.1978, 0.4225], ["O", 0.743, 0.5527, 0.7242], ["O", 0.1644, 0.4551, 0.736], ["Zr", 0.3166, 0.2929, 0.4971], ["O", 0.7632, 0.791, 0.5413], ["Zr", 0.1304, 0.025, 0.3812], ["O", 0.7615, 0.8037, 0.3471], ["O", 0.6406, 0.2934, 0.7995], ["O", 0.3633, 0.6047, 0.6254], ["O", 0.8189, 0.322, 0.5014], ["Zr", 0.417, 0.128, 0.594], ["O", 0.7383, 0.0812, 0.4543], ["Zr", 0.7565, 0.3125, 0.344], ["O", 0.8167, 0.6873, 0.4574], ["O", 0.2544, 0.9642, 0.5524], ["O", 0.6386, 0.7795, 0.6963], ["O", 0.9812, 0.5323, 0.735], ["O", 0.5084, 0.6953, 0.5213], ["O", 0.136, 0.933, 0.7764], ["O", 0.9998, 0.0806, 0.344], ["Zr", 0.2932, 0.9957, 0.7189], ["O", 0.8369, 0.8128, 0.7632], ["O", 0.5853, 0.4983, 0.8298], ["O", 0.5542, 0.7306, 0.8106], ["Zr", 0.8235, 0.9928, 0.7422], ["O", 0.6295, 0.5919, 0.6201], ["O", 0.4736, 0.9561, 0.4928], ["O", 0.3449, 0.0882, 0.8625], ["O", 0.2904, 0.0851, 0.3315], ["O", 0.5284, 0.3202, 0.6411], ["O", 0.0102, 0.7354, 0.5414], ["O", 0.7939, 0.1465, 0.3454], ["O", 0.2732, 0.4416, 0.4685], ["O", 0.1022, 0.189, 0.5258], ["O", 0.5939, 0.2792, 0.3014], ["Zr", 0.7483, 0.111, 0.6216], ["Zr", 0.4634, 0.8006, 0.6614], ["O", 0.8917, 0.2169, 0.7333], ["O", 0.1503, 0.4876, 0.8477], ["Zr", 0.2389, 0.8192, 0.4947], ["O", 0.966, 0.2588, 0.6169], ["O", 0.7493, 0.495, 0.5569], ["O", 0.9494, 0.0042, 0.4451], ["O", 0.0419, 0.1078, 0.7644], ["Zr", 0.927, 0.6442, 0.3995], ["Zr", 0.6123, 0.1772, 0.4849], ["O", 0.3623, 0.7459, 0.7389], ["Zr", 0.3444, 0.5115, 0.304], ["O", 0.9989, 0.9368, 0.5844], ["Zr", 0.7453, 0.4811, 0.6452], ["Zr", 0.9497, 0.5206, 0.5393], ["Zr", 0.0846, 0.1442, 0.6102], ["O", 0.6138, 0.1435, 0.5753], ["O", 0.2959, 0.2271, 0.5845], ["O", 0.9023, 0.7271, 0.6514], ["O", 0.3045, 0.7973, 0.841], ["Zr", 0.6319, 0.9006, 0.5088], ["O", 0.0473, 0.6198, 0.4615], ["Zr", 0.94, 0.2162, 0.4939], ["O", 0.4696, 0.0311, 0.7604], ["O", 0.3868, 0.9459, 0.6467], ["Zr", 0.1355, 0.5007, 0.429], ["Zr", 0.4874, 0.865, 0.8014], ["Zr", 0.9556, 0.7132, 0.7437], ["O", 0.8844, 0.0106, 0.6605], ["Zr", 0.18, 0.8935, 0.8522], ["Zr", 0.6248, 0.6296, 0.3913], ["O", 0.9534, 0.5133, 0.6221], ["O", 0.4393, 0.4784, 0.7208], ["O", 0.1799, 0.4929, 0.3493], ["O", 0.3083, 0.3383, 0.8266], ["O", 0.5971, 0.2344, 0.4065], ["O", 0.2071, 0.034, 0.6515], ["O", 0.4581, 0.6657, 0.3664], ["O", 0.1392, 0.7871, 0.6965], ["Zr", 0.4539, 0.2609, 0.3569], ["Zr", 0.7775, 0.81, 0.6258], ["O", 0.6476, 0.0141, 0.6925], ["Zr", 0.6176, 0.6295, 0.7593], ["O", 0.0762, 0.4336, 0.5188], ["O", 0.8198, 0.0577, 0.5487], ["O", 0.0035, 0.813, 0.3454], ["Zr", 0.4096, 0.4222, 0.638], ["Zr", 0.1152, 0.8293, 0.6152], ["O", 0.7394, 0.5271, 0.3673], ["O", 0.6156, 0.885, 0.6008], ["Zr", 0.0268, 0.2788, 0.3287], ["O", 0.0217, 0.8815, 0.8931], ["O", 0.2039, 0.2952, 0.6666], ["Zr", 0.1638, 0.6083, 0.7874], ["O", 0.3447, 0.1977, 0.747], ["O", 0.3919, 0.6288, 0.2395], ["O", 0.9124, 0.3452, 0.2781], ["O", 0.0392, 0.6897, 0.8156], ["O", 0.0186, 0.2819, 0.4171], ["Zr", 0.4488, 0.2637, 0.8196], ["O", 0.3005, 0.6858, 0.4618], ["O", 0.9412, 0.4687, 0.3798], ["Zr", 0.7993, 0.9807, 0.3869], ["Zr", 0.6859, 0.1849, 0.7499], ["O", 0.4678, 0.2236, 0.5146], ["Zr", 0.6288, 0.5789, 0.5258], ["Zr", 0.9588, 0.8742, 0.5023], ["O", 0.7565, 0.2979, 0.6737], ["O", 0.1188, 0.8859, 0.4458], ["H", 0.4597, 0.6951, 0.2144], ["H", 0.962, 0.4299, 0.2567], ["H", 0.43, 0.7066, 0.3955], ["H", 0.9167, 0.8102, 0.3309], ["H", 0.0735, 0.0403, 0.7744], ["H", 0.9246, 0.8099, 0.8965], ["H", 0.5367, 0.5299, 0.854], ["H", 0.1975, 0.4357, 0.8568]]}, "definitions": "The barrier for holes is the channel's valence edge less the insulator's, and that for electrons is the insulator's conduction edge less the channel's. By our own rule, the glass's valence edge passes over one filled level for every 20 anions, which in oxides usually puts it 0.2 to 0.7 eV under the highest, and with nitrogen can put it further. Its conduction edge passes over up to as many empty levels that are spread over fewer than ten atoms.", "run_times": ["r²SCAN and HSE06 on the channel in our DFT code, 2 runs (3 to 12 atoms): 22 to 28 s each on 16 vCPUs (AMD EPYC, Intel Xeon).", "melt, quench and vibrations of the glass with PET-MAD, 6 runs (99 atoms): 888 to 1,535 s each on 4 vCPUs (AMD EPYC, Intel Xeon).", "r²SCAN relaxation of the glass in our DFT code, 6 runs (99 atoms): 70 to 394 s each on 16 vCPUs (AMD EPYC, Intel Xeon).", "levels of the glass in our DFT code, once with HSE06 and twice with dielectric-dependent PBE0, 6 runs (99 atoms): 195 to 486 s each on 16 vCPUs (AMD EPYC, Intel Xeon).", "melt and quench of the film with PET-MAD, 16 runs (123 atoms): 1,994 to 2,267 s each on 4 vCPUs (AMD EPYC).", "relaxation of the sheet on the film with PET-MAD and D3, 16 runs (159 atoms): 308 to 803 s each on 4 vCPUs (AMD EPYC, Intel Xeon).", "r²SCAN+rVV10 relaxation of the stack in our DFT code, 16 runs (159 atoms): 62 to 184 s each on 16 vCPUs (AMD EPYC, Intel Xeon)."]}